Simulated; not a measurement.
{"formula": "Na3SiSe4", "space_group": "P2_1/c", "property": "point defect", "of": {"defect": "F on Se's site", "site": ["Se", "4e", 0.3362, 0.2341, 0.4431]}, "method": {"name": "HSE06 supercell at one k-point, with the atoms held where r²SCAN+rVV10 left them after a search in PBEsol, and corrected for its size", "program": "VASP 6.6.1, with our DFT code for the band gap and the permittivities, and pydefect 0.10.1 for the correction"}, "notes": ["Only the nearest neighbours are listed, so longer bonds may be left out.", "The remaining notes are on the crystal's structure and ground state.", "The gap in r²SCAN+rVV10 is typically 20 to 30% too narrow, by our tests."], "caution": "Some of these results are doubtful; see the notes after them.", "values": {"host_band_gap_eV": 2.73, "stable_charges": null, "transition_levels": [{"charges": "+1/-1", "above_valence_band_eV": null, "below_conduction_band_eV": null}]}, "structure": {"cell": {"a": 7.256, "b": 16.859, "c": 13.624, "beta": 98.96}, "sites": [["Na", "4e", 0.0137, 0.202, 0.2848], ["Na", "4e", 0.0537, 0.5505, 0.7185], ["Na", "4e", 0.2468, 0.0659, 0.5004], ["Na", "4e", 0.2972, 0.6703, 0.9913], ["Na", "4e", 0.4278, 0.6118, 0.4788], ["Na", "4e", 0.4272, 0.1727, 0.7675], ["Si", "4e", 0.1128, 0.2243, 0.0277], ["Si", "4e", 0.3923, 0.5265, 0.231], ["Se", "4e", 0.058, 0.1812, 0.6365], ["Se", "4e", 0.1403, 0.6808, 0.5753], ["Se", "4e", 0.139, 0.5662, 0.1266], ["Se", "4e", 0.1975, 0.1077, 0.1177], ["Se", "4e", 0.3233, 0.0323, 0.8674], ["Se", "4e", 0.3362, 0.2341, 0.4431], ["Se", "4e", 0.4072, 0.5431, 0.8469], ["Se", "4e", 0.4791, 0.1512, 0.2202]], "relaxed_in": "r²SCAN+rVV10", "starting_structure": "a calculated one from the Materials Project"}, "ground_state": {"method": "r²SCAN+rVV10", "program": "our DFT code", "energy_above_hull_meV_per_atom": 1, "magnetic_order": "none"}, "notes_on_the_results": {"notes": ["Charges from +1 to −1 were calculated, in a supercell of 128 atoms whose images lie 14.4 Å apart. There, at one mean-value k-point, away from Γ, VASP relaxed 13 defect structures with PBEsol, and then, with r²SCAN+rVV10, the best at each charge that the defect held. A relaxation stops, often at its first step in the second functional, once it is predicted to gain under 4 meV more in the first or 8 meV in the second, and that gain is counted. One that runs out of steps may have up to 50 meV left. The size correction (after Kumagai and Oba) uses a static permittivity of 8.1 to 8.5 by axis. Of three sites it is on the one that is lowest at a charge of +1, by 0.04 and 0.61 eV in PBEsol. Its other charges were started only there, and on another site its levels may differ. Of the eight sites that Se has, only three were calculated.", "VASP then ran HSE06 on three of the defect's structures and on the perfect cell, with the atoms held. Those are the states that were stable in r²SCAN or might become so, and the hybrid hasn't tested any other charge. The valence-band top is the perfect cell's highest level, moved by r²SCAN's step from its k-point to the true top, and the gap of 2.7 eV is HSE06's by our DFT code.", "The study in r²SCAN has these doubts. At a charge of −1, but for the move of the conduction-band bottom to HSE06's, electrons are bound hardly more deeply than in the perfect crystal, if at all, and may lie on the host. So that charge isn't counted. Whether a charge more negative than +1 is stable isn't known, since that turns on an energy that this method can't give. The hybrid ran only on its structures, so a level beside a charge of −1 isn't settled here either.", "As the Fermi level rises through the gap, the defect's charge seems to go from +1 to −1. (+1/−1) isn't settled, and came out 1.39 eV above the valence-band top and 1.34 eV below the conduction-band bottom. It takes more than one electron at once (negative U), and there the charge 0 lies 0.18 eV higher.", "Counting from the valence-band top, the study from r²SCAN+rVV10's energies, in the same gap, has (+1/−1) at 1.27 eV. Not all of that study's levels are settled.", "At a charge of +1, it has 1 Si at 1.66 Å, where Se had 1 Si at 2.24 Å, and lies 0.6 Å off the site. At a charge of −1, it has 1 Si at 1.68 Å, where Se had 1 Si at 2.24 Å, and lies 0.9 Å off the site, and one Na atom has moved 1.3 Å off its site.", "HSE06 often makes so wide a gap too narrow, by a few tenths of an eV or, in the widest, by over 2 eV, so levels may lie further from one edge or both than is given, and one just inside the true gap may be missed."], "on_the_method": {"known_error": "Twenty donors' levels were 0.13 eV from measured ones on average, but the eight deeper than 0.1 eV were 0.3 off and the worst 1.2."}}, "run_times": {"this_property": ["Our DFT code, r²SCAN single point, 2 runs (64 atoms): 12 s (8 k-points) and 80 s (36 k-points) on 16 vCPUs.", "Our DFT code, r²SCAN single point with band energies, 3 runs (64 atoms): from 56 s (16 k-points, bands at 4 k-points) to 1.8 min (8 k-points, bands at 34 k-points) on 16 vCPUs (Intel Xeon), summing to 4.2 min.", "Our DFT code, HSE06 single point with band energies (64 atoms, 3 k-points, bands at 2 k-points): 11 min on 32 vCPUs (Intel Xeon).", "Our DFT code, r²SCAN DFPT Γ-point phonons, permittivity and Born charges with their ground state (64 atoms, 12 k-points, further k-points of its own for the field's response): 11 min on 16 vCPUs (AMD EPYC).", "pydefect, finite-size charge corrections, 14 runs: 2 to 4 s each on 4 vCPUs, summing to 36 s.", "Its runs, timed or not, include those on the perfect crystal, and the semilocal search for the defect's structures."]}}